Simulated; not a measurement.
{"formula": "Ba2BiInSe5", "space_group": "Cmc2_1", "property": "formation and cohesive energy", "units": {"formation energy": "eV per atom", "cohesive energy": "eV per atom"}, "notes": ["The measured volume is a single paper's, mostly at room temperature, and other papers' can differ from it by 1 or 2%.", "These energies are for 0 K, without zero-point motion, and without spin–orbit coupling unless their method names it.", "The starting structure is a measured one from the Crystallography Open Database, with 18 atoms in the primitive cell.", "A method without structure_from relaxed the crystal itself. Its time sums all of its runs on this crystal, with any search of magnetic orders. A method with structure_from starts from that ground state, whose runs its time leaves out, and so does one with relaxed_again_from, which then relaxes the crystal by its own method. Runs on elements and free atoms, which many crystals share, are mostly left out too. Machines differ, so like runs' times can differ severalfold. K-points are counted before symmetry."], "calculated": {"the local density approximation": [{"method": "LDA", "program": "our DFT code", "notes": ["Its PAW files were made for PBE, and in tests two programs' LDA formation energies typically differed by 0.01 eV per atom, and by 0.02 in oxides."], "values": {"formation energy": -1.242}, "volume_above_measured_percent": -5.6, "vCPU_hours": 0.43, "longest_run": "Our DFT code, LDA single point (18 atoms, 80 k-points): 88 s on 4 vCPUs (Intel Xeon)"}], "GGAs": [{"method": "AM05", "program": "VASP 6.6.1", "values": {"formation energy": -1.219}, "volume_above_measured_percent": -0.4}, {"method": "BLYP", "program": "our DFT code", "values": {"formation energy": -1.255}, "volume_above_measured_percent": 11.9, "vCPU_hours": 0.46, "longest_run": "Our DFT code, BLYP relaxation (18 atoms, 20 k-points, 9 steps): 1.9 min on 4 vCPUs (Intel Xeon)"}, {"method": "PBE", "program": "VASP 6.6.1", "values": {"formation energy": -1.233}, "volume_above_measured_percent": 4.1}, {"method": "PBE", "program": "our DFT code", "values": {"formation energy": -1.235}, "volume_above_measured_percent": 4.0, "vCPU_hours": 0.48, "longest_run": "Our DFT code, PBE relaxation (18 atoms, 20 k-points, 7 steps): 98 s on 4 vCPUs (Intel Xeon)"}, {"method": "PBEsol", "program": "our DFT code", "values": {"formation energy": -1.233}, "volume_above_measured_percent": -2.4, "vCPU_hours": 0.41, "longest_run": "Our DFT code, PBEsol relaxation (18 atoms, 20 k-points, 8 steps): 85 s on 4 vCPUs (Intel Xeon)"}, {"method": "PBEsol", "program": "VASP 6.6.1", "values": {"formation energy": -1.23}, "volume_above_measured_percent": -2.1}, {"method": "revPBE", "program": "our DFT code", "values": {"formation energy": -1.191}, "volume_above_measured_percent": 7.8, "vCPU_hours": 0.42, "longest_run": "Our DFT code, revPBE relaxation (18 atoms, 20 k-points, 8 steps): 1.7 min on 4 vCPUs (Intel Xeon)"}, {"method": "RPBE", "program": "our DFT code", "values": {"formation energy": -1.18}, "volume_above_measured_percent": 9.3, "vCPU_hours": 0.45, "longest_run": "Our DFT code, RPBE single point (18 atoms, 80 k-points): 1.7 min on 4 vCPUs (Intel Xeon)"}], "GGAs with dispersion forces": [{"method": "BEEF-vdW", "program": "VASP 6.6.1", "values": {"formation energy": -1.269}, "volume_above_measured_percent": 6.4}, {"method": "optB86b-vdW", "program": "VASP 6.6.1", "values": {"formation energy": -1.272}, "volume_above_measured_percent": 0.0}, {"method": "optB88-vdW", "program": "VASP 6.6.1", "values": {"formation energy": -1.297}, "volume_above_measured_percent": 2.0}, {"method": "PBE+D3", "program": "our DFT code", "values": {"formation energy": -1.26}, "volume_above_measured_percent": -1.2, "vCPU_hours": 0.35, "longest_run": "Our DFT code, PBE+D3 single point (18 atoms, 20 k-points, spin-polarised): 71 s on 4 vCPUs (Intel Xeon)"}, {"method": "rev-vdW-DF2", "program": "VASP 6.6.1", "values": {"formation energy": -1.263}, "volume_above_measured_percent": 0.5}, {"method": "revPBE+D3", "program": "our DFT code", "values": {"formation energy": -1.259}, "volume_above_measured_percent": -2.2, "vCPU_hours": 0.48, "longest_run": "Our DFT code, revPBE+D3 relaxation (18 atoms, 20 k-points, 7 steps): 96 s on 4 vCPUs (Intel Xeon)"}, {"method": "rVV10", "program": "VASP 6.6.1", "values": {"formation energy": -1.242}, "volume_above_measured_percent": 4.1}, {"method": "vdW-DF-cx", "program": "VASP 6.6.1", "values": {"formation energy": -1.262}, "volume_above_measured_percent": -1.7}, {"method": "vdW-DF2", "program": "VASP 6.6.1", "values": {"formation energy": -1.282}, "volume_above_measured_percent": 12.3}, {"method": "vdW-DF3-opt2", "program": "VASP 6.6.1", "values": {"formation energy": -1.26}, "volume_above_measured_percent": -0.3}], "meta-GGAs": [{"method": "LAK", "program": "VASP 6.6.1", "values": {"formation energy": -1.396}, "volume_above_measured_percent": 7.7}, {"method": "MS2", "program": "VASP 6.6.1", "values": {"formation energy": -1.312}, "volume_above_measured_percent": 1.0}, {"method": "revTPSS", "program": "VASP 6.6.1", "notes": ["In our tests this functional took one or more elements, which it isn't run on, to energies that seem too low by over 0.1 eV per atom. A compound could do the same."], "values": {"formation energy": -1.315}, "volume_above_measured_percent": 0.8}, {"method": "r²SCAN", "program": "our DFT code", "values": {"formation energy": -1.445, "cohesive energy": 3.82}, "volume_above_measured_percent": 2.6, "vCPU_hours": 0.48, "longest_run": "Our DFT code, r²SCAN single point (18 atoms, 80 k-points): 73 s on 4 vCPUs (AMD EPYC)"}, {"method": "r²SCAN", "program": "VASP 6.6.1", "values": {"formation energy": -1.443, "cohesive energy": 3.82}, "volume_above_measured_percent": 2.6}, {"method": "r²SCAN", "program": "ABINIT 10.8.3", "values": {"formation energy": -1.429}, "volume_above_measured_percent": 3.2}, {"method": "r²SCAN+D3", "program": "our DFT code", "values": {"formation energy": -1.461}, "volume_above_measured_percent": 0.3, "vCPU_hours": 0.46, "longest_run": "Our DFT code, r²SCAN+D3 single point (18 atoms, 20 k-points, spin-polarised): 93 s on 4 vCPUs (Intel Xeon)"}, {"method": "r²SCAN+D4", "program": "our DFT code", "values": {"formation energy": -1.449}, "volume_above_measured_percent": 1.0, "vCPU_hours": 0.48, "longest_run": "Our DFT code, r²SCAN+D4 single point (18 atoms, 80 k-points): 2.1 min on 4 vCPUs (Intel Xeon)"}, {"method": "r²SCAN+rVV10", "program": "our DFT code", "values": {"formation energy": -1.454, "cohesive energy": 4.03}, "volume_above_measured_percent": 0.2, "vCPU_hours": 0.45, "longest_run": "Our DFT code, r²SCAN+rVV10 single point (18 atoms, 20 k-points, spin-polarised): 95 s on 4 vCPUs (Intel Xeon)"}, {"method": "SCAN", "program": "VASP 6.6.1", "values": {"formation energy": -1.375}, "volume_above_measured_percent": 2.0}, {"method": "r²SCAN+rVV10, corrected for spin–orbit coupling", "program": "our DFT code", "structure_from": "r²SCAN+rVV10", "spin_orbit_shift_from": {"formation energy": "r²SCAN+rVV10+SOC in our DFT code"}, "values": {"formation energy": -1.423}, "vCPU_hours": 0.18, "longest_run": "Our DFT code, r²SCAN+rVV10+SOC single point with band energies (18 atoms, 10 k-points, bands at 10 k-points): 40 s on 16 vCPUs (AMD EPYC)"}, {"method": "r²SCAN, corrected for spin–orbit coupling", "program": "our DFT code", "structure_from": "r²SCAN", "spin_orbit_shift_from": {"formation energy": "r²SCAN+SOC in our DFT code"}, "values": {"formation energy": -1.413}, "vCPU_hours": 0.25, "longest_run": "Our DFT code, r²SCAN+SOC single point with band energies (18 atoms, 10 k-points, with a search for the band edges over many further k-points): 29 s on 16 vCPUs (AMD EPYC)"}], "hybrid functionals": [{"method": "B3LYP", "program": "our DFT code", "values": {"formation energy": -1.394}, "volume_above_measured_percent": 8.7, "vCPU_hours": 1.7, "longest_run": "Our DFT code, B3LYP relaxation (18 atoms, 10 k-points, 8 steps): 99 s on 16 vCPUs (AMD EPYC)"}, {"method": "HSE06", "program": "our DFT code", "values": {"formation energy": -1.371}, "volume_above_measured_percent": 2.2, "vCPU_hours": 1.4, "longest_run": "Our DFT code, r²SCAN single point with band energies (18 atoms, 20 k-points, bands at 14 k-points): 78 s on 4 vCPUs (Intel Xeon)"}, {"method": "HSE06", "program": "VASP 6.6.1", "values": {"formation energy": -1.373}, "volume_above_measured_percent": 2.1}, {"method": "HSE06+D3", "program": "our DFT code", "values": {"formation energy": -1.442}, "volume_above_measured_percent": -4.3, "vCPU_hours": 1.5, "longest_run": "Our DFT code, HSE06+D3 relaxation (18 atoms, 10 k-points, 9 steps): 1.8 min on 16 vCPUs (AMD EPYC)"}, {"method": "HSEsol", "program": "our DFT code", "values": {"formation energy": -1.39}, "volume_above_measured_percent": -2.0, "vCPU_hours": 5.5, "longest_run": "Our DFT code, HSEsol relaxation (18 atoms, 10 k-points, 6 steps): 8.4 min on 16 vCPUs (AMD EPYC)"}, {"method": "PBE0", "program": "our DFT code", "values": {"formation energy": -1.393}, "volume_above_measured_percent": 2.1, "vCPU_hours": 1.8, "longest_run": "Our DFT code, r²SCAN single point (18 atoms, 80 k-points): 2.0 min on 4 vCPUs (Intel Xeon)"}, {"method": "r²SCAN0", "program": "our DFT code", "values": {"formation energy": -1.522}, "volume_above_measured_percent": 1.6, "vCPU_hours": 1.6, "longest_run": "Our DFT code, r²SCAN0 relaxation (18 atoms, 10 k-points, 7 steps): 2.2 min on 16 vCPUs (AMD EPYC)"}, {"method": "r²SCANh", "program": "our DFT code", "values": {"formation energy": -1.478}, "volume_above_measured_percent": 2.2, "vCPU_hours": 1.4, "longest_run": "Our DFT code, r²SCAN single point with band energies (18 atoms, 20 k-points, bands at 14 k-points): 78 s on 4 vCPUs (Intel Xeon)"}, {"method": "HSE06, corrected for spin–orbit coupling", "program": "our DFT code", "structure_from": "HSE06", "spin_orbit_shift_from": {"formation energy": "r²SCAN+SOC in our DFT code"}, "values": {"formation energy": -1.339}, "vCPU_hours": 1.6, "longest_run": "Our DFT code, HSE06+SOC single point with band energies (18 atoms, 10 k-points, bands at 2 k-points): 4.9 min on 16 vCPUs (AMD EPYC)"}]}, "without_a_value": [{"methods": ["r²SCAN-L in VASP"], "why": "Our set-up doesn't run it."}, {"methods": ["OFR2 in VASP"], "why": "Our set-up doesn't run it."}], "notes_on_the_results": {"notes_on_several_methods": [{"methods": ["PBE+D3", "revPBE+D3", "rVV10", "r²SCAN+D3", "r²SCAN+D4", "HSE06+D3"], "note": "Its formation energy is from bcc Ba (space group Im-3m), rhombohedral Bi (space group R-3m), fcc In (space group Fm-3m, not its usual form) and trigonal Se (space group P3_121)."}]}}